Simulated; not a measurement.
{"formula": "TaNb2Rh", "space_group": "Ama2", "property": "optical response and colour of a metal", "method": {"name": "r²SCAN", "program": "dft", "known_error": "In our tests on 21 metals, its reflectance near 633 nm missed the measured one by 4 percentage points in the median, but by 19 to 28 in copper, TiN and AuAl₂, and in an earlier test by 38 in VN."}, "notes": ["The spectrum is that of independent particles, without local fields or spin–orbit coupling. The free electrons' damping isn't calculated, but taken as 0.1 eV. The transitions between bands are smeared by 0.1 eV, and their lifetimes, which would smooth peaks and dips, are left out.", "A reflectance is a flat surface's at normal incidence, and the colour is that of its mirror reflection in daylight. They and ε are means over polarisations. The film is free-standing and has that mean ε, and the sunlight is AM1.5G. The sphere is far smaller than the wavelength, and a value for a range is a mean over photon energy. The dip is the lowest clear local minimum from 390 to 750 nm, and its place is only rough.", "The lowest plasmon is taken as the first energy at which ε₁ rises through zero with an ε₂ under 2, or under 5 if that zero is sharp. The strongest peak of energy loss can lie far higher. Over 8 eV ε₁ often grazes zero, so the plasmon can be many eV wide, and another zero could have counted. Its energy hasn't been tested against measurement."], "values": {"unscreened_plasma_energy_of_free_electrons_eV": 3.75, "polarisation_of_plasmon_and_onset": "none, as they are those of the mean ε", "lowest_plasmon_eV": 10.47, "interband_onset_eV": null, "reflectance_percent": {"450 nm": 66, "550 nm": 66, "633 nm": 66, "650 nm": 66}, "permittivity_at_633_nm": {"ε1": -5.3, "ε2": 37}, "dip_in_reflectance": {"wavelength_nm": 600, "reflectance_percent": 64}, "interband_ε2": {"0.5 eV": 97, "0.75 eV": 77, "1 eV": 58, "1.25 eV": 52, "1.5 eV": 53, "2 eV": 36, "3 eV": 20, "5 eV": 12}, "plasmonic_quality_−ε1/ε2_at_633_nm": 0.14, "colour_CIELAB": {"L*": 85, "a*": -2, "b*": 0, "C*": 2}, "sunlight_absorbed_by_an_opaque_piece_percent": 33, "daylight_through_a_10_nm_film_percent": 10, "width_of_hyperbolic_range_eV": 0.0, "absorption_of_a_small_sphere_in_water_um2_per_um3": {"400 to 700 nm": 9.2, "700 to 1350 nm": 2.7}, "mean_interband_ε2_from_800_to_2500_nm": 65}, "structure": {"cell": {"a": 5.124, "b": 7.293, "c": 7.291}, "sites": [["Ta", "4b", 0.25, 0.1245, 0], ["Nb", "4a", 0, 0, 0.3745], ["Nb", "4b", 0.25, 0.375, 0.2504], ["Rh", "4b", 0.25, 0.252, 0.6249]], "relaxed_in": "r²SCAN", "starting_structure": "a calculated one from the Open Quantum Materials Database"}, "ground_state": {"method": "r²SCAN", "program": "dft", "energy_above_hull_meV_per_atom": 0, "magnetic_order": "none"}, "notes_on_the_results": {"notes": ["The free electrons' plasma energy is 3.75 eV (3.8 along a, 3.7 along b and 3.7 along c). The mean ε₁ first rises through zero at 0.38 eV, but with an ε₂ of 127 that is too damped to count as a plasmon. The lowest zero that is sharp, or has little loss, is the plasmon at 10.47 eV.", "Up to 8 eV, the mean ε₂ of the transitions between bands has a local peak of 13 at 4.8 eV. It is already over 1 at 0.3 eV, the lowest energy that is looked at, so no onset is given. A clear window, in which it stays under 1 just above the plasmon, is looked for only where the plasmon lies under 5 eV.", "At 633 nm, depending on the polarisation, it reflects 67% along a, 65% along b and 65% along c, a contrast of 2 points.", "The absorption of a small sphere of it in water has no strong, clear peak between 0.5 and 5 eV, but rises to 44 μm² per μm³ by 5 eV. The sphere's plasmon needs ε₁ near −3.5 and a small ε₂.", "From 0.37 eV to 0.57 eV, ε₁ is negative for one polarisation and positive for another, and that is the widest of several such stretches. But to count as hyperbolic it has to be larger in size than ε₂ in both, and no such range is 0.05 eV wide. Within that stretch it comes nearest at 0.44 eV, where ε is −10 + 126i along a, 9.9 + 114i along b and 13 + 112i along c."]}, "run_times": {"this_property": ["r²SCAN single point with independent-particle optics (8 atoms, 420 k-points, 210-point k-mesh for the optics, 138 bands, k·p interpolation between the k-points): 98 s on 4 vCPUs (AMD EPYC)."]}}